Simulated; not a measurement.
{"formula": "KTlV2Br8", "space_group": "R-3", "property": "magnetic ground state among collinear orders", "method": {"name": "r²SCAN+U+rVV10 (U = 1 eV on V)", "program": "dft", "known_error": "On oxides and halides with a U in our tests, it told rightly whether a magnet has a net moment or is an antiferromagnet in 158 of 184, missed measured ordered moments by 0.3 μB on average, and gave an order to 10 of 11 that really have none. Its competing phases and elements may have used any of our builds. Put on one zero, their energies agreed within 0.13 meV per atom in nine of ten, but about one magnetic run in fifty ended in another state."}, "notes": ["The moments are spins alone, and a site's is that within a sphere whose radius is about 0.4 of its atom's shortest bond.", "The values with spin–orbit coupling rest on a further run, with no atom moved and the spins started along c. All the others leave it out.", "In our tests on five chlorides and bromides, the gap in r²SCAN with a U was up to 1.5 eV too narrow."], "caution": "Some of these results are doubtful; see the notes after them.", "structure": {"cell": {"a": 7.066, "c": 28.214}, "sites": [["K", "3a", 0, 0, 0], ["Tl", "3b", 0, 0, 0.5], ["V", "6c", 0, 0, 0.242], ["Br", "6c", 0, 0, 0.1583], ["Br", "18f", 0.0132, 0.3964, 0.0643]], "relaxed_in": "r²SCAN+U+rVV10 (U = 1 eV on V)", "starting_structure": "a calculated one from the Alexandria database"}, "values": {"magnetic_order": "antiferromagnetic", "kind_of_order_is_decided_in_this_method": false, "net_moment_μB_per_formula_unit": 0.0, "site_moments_μB": {"V": [1.75, -1.75]}, "with_spin_orbit": {"sizes_of_spin_moments_μB": {"V": 1.75}}, "without_it_on_the_same_k_points": {"sizes_of_spin_moments_μB": {"V": 1.75}}, "list_of_orders": [{"order": "spins opposed in all of the V–V pairs at 5.89 Å and none at 6.57 Å", "energy_meV_per_magnetic_atom": -0.2}, {"order": "the ground state's order (spins opposed in all of the V–V pairs at 5.89 Å and all at 6.57 Å)", "energy_meV_per_magnetic_atom": -0.2}, {"order": "parallel spins", "energy_meV_per_magnetic_atom": 0}, {"order": "spins opposed in none of the V–V pairs at 5.89 Å and all at 6.57 Å", "energy_meV_per_magnetic_atom": 0.0}]}, "ground_state": {"method": "r²SCAN+U+rVV10", "program": "dft", "energy_above_hull_meV_per_atom": 91}, "notes_on_the_results": {"notes": ["By their coarse meshes of k-points, the list's energies can be several meV off.", "The magnetic order is undecided, since the lowest states are too close to rank with confidence. One of them has a net moment of 4.0 μB per formula unit, and the values are for another. Spins are opposed in all of the V–V pairs at 5.89 Å and in all at 6.57 Å. The spins form alternating (001) layers, 4.2 to 5.2 Å apart.", "This is the lowest state found from nine collinear starts. The list's distances and energies, per V, are from rougher runs with fewer k-points, on the structure relaxed from parallel spins. With the full k-points, and relaxed only where that promised a gain, this state lies 0.2 meV per V below parallel spins. Relaxing this order promised next to no gain, so its structure is the one to which the parallel start relaxed. The gap depends on the order: in r²SCAN+U+rVV10 and on the same k-points, another state, with a net moment of 4.0 μB per formula unit, has a gap that is 0.13 eV narrower. The list leaves out further states, from +0.9 up.", "The electrons with a U may settle in several states, and this is the lowest that a search found in this cell."]}}